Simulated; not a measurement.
{"formula": "NiIr3O6", "space_group": "P2/m", "property": "relaxed structure and formation energy", "method": {"name": "r²SCAN+U (U = 2.4 eV on Ni)", "program": "our DFT code", "known_error": "On oxides and halides with a U in our tests, it missed measured formation enthalpies by 0.03 eV per atom and volumes by 1% on average. Its competing phases and elements may have used any of our builds. Put on one zero, their energies agreed within 0.13 meV per atom in nine of ten, but about one magnetic run in fifty ended in another state."}, "notes": ["A learned potential took the relaxation's first steps, and DFT finished it. No distortion of lower symmetry was looked for, except any that an order of spins or orbitals brings, so the crystal may be unstable against one.", "The values with spin–orbit coupling rest on a further run, with no atom moved and the spins started along c. All the others leave it out. In our tests on six compounds, our DFT code and VASP differed by 0.01 eV per atom on average in the coupling's effect on the formation energy.", "The hull is built from a list of measured and predicted phases of these elements, in the same method. Most of those were relaxed by a learned potential and then loosely by DFT, which in a few left the potential's cell as it was.", "The energies of the metals with a U, and of O₂, F₂ and Cl₂, each have a shift that is fitted to measured formation enthalpies.", "The states at the Fermi level are averaged over about 0.1 eV.", "A label such as Ir1 counts that element's sites, in the structure's order.", "The formation energy is relative to Ni's fitted energy, fcc Ir and O₂'s fitted energy.", "Our list of phases has no other structure of this formula, so none was compared.", "r²SCAN+U can choose the wrong magnetic order, or give one to a crystal that really has none.", "With a U, an order of the d orbitals can distort a crystal far more than it really does."], "caution": "Some of these results are doubtful; see the notes after them.", "structure": {"cell": {"a": 6.062, "b": 3.107, "c": 6.201, "beta": 109.31}, "sites": [["Ni", "1a", 0, 0, 0], ["Ir", "1e", 0.5, 0.5, 0], ["Ir", "1f", 0, 0.5, 0.5], ["Ir", "1g", 0.5, 0, 0.5], ["O", "2m", 0.1887, 0, 0.4883], ["O", "2m", 0.4015, 0, 0.1622], ["O", "2n", 0.1338, 0.5, 0.8468]], "relaxed_in": "r²SCAN+U (U = 2.4 eV on Ni)", "before_relaxation": {"source": "a calculated one from the Alexandria database", "space_group": "Cmmm", "cell": {"a": 7.241, "b": 10.104, "c": 3.149}, "sites": [["Ni", "2a", 0, 0, 0], ["Ir", "2b", 0.5, 0, 0], ["Ir", "4f", 0.25, 0.25, 0.5], ["O", "4j", 0, 0.143, 0.5], ["O", "8p", 0.1864, 0.363, 0]]}}, "values": {"formation_energy_eV_per_atom": -0.885, "energy_above_hull_meV_per_atom": 148, "band_gap_eV": 0.0, "states_at_fermi_level_per_eV_per_atom": 0.32, "unenhanced_sommerfeld_coefficient_mJ_per_K2_per_mol_of_atoms": 0.75, "density_g_per_cm3": 11.02, "volume_Å3_per_atom": 11.02, "magnetic_order": "ferromagnetic", "kind_of_order_is_decided_in_this_method": true, "net_moment_μB_per_formula_unit": 1.62, "formation_energy_with_spin_orbit_eV_per_atom": -0.91, "band_gap_with_spin_orbit_eV": 0.0, "states_at_fermi_level_with_spin_orbit_per_eV_per_atom": 0.38, "dimensions_of_bonding": 3, "is_polar": false, "nearest_neighbours_Å": {"Ir–O": 1.86, "Ni–O": 2.12}, "neighbours": {"Ni": "6 O (4 at 2.12 and 2 at 2.31 Å)", "Ir1": "6 O (4 at 2.04 and 2 at 2.11 Å) [IrO₆ octahedron, angles 78 to 102°]", "Ir2": "6 O (4 at 1.94 and 2 at 2.03 Å) [IrO₆ octahedron, angles 74 to 106°]", "Ir3": "4 O (2 at 1.86 and 2 at 1.98 Å) and 2 Ir at 3.11 Å [IrO₄ square]", "O1": "3 Ir (1 at 1.86 and 2 at 1.94 Å)", "O2": "3 Ir (1 at 1.98 and 2 at 2.04 Å) and 1 Ni at 2.31 Å", "O3": "2 Ir at 2.03 and 2.11 Å and 2 Ni at 2.12 Å"}, "shortest_distances_of_other_pairs_Å": {"Ni–Ni": 3.11, "Ni–Ir": 3.41}, "lowest_mixture_of_other_formulas": [{"formula": "IrO2", "space_group": "P4_2/mnm", "share_of_atoms": 0.75, "formation_energy_eV_per_atom": -1.048, "structure_is_from": "the Materials Project"}, {"formula": "NiO", "space_group": "Fm-3m", "share_of_atoms": 0.2, "formation_energy_eV_per_atom": -1.234, "structure_is_from": "the Materials Project"}, {"formula": "Ir", "share_of_atoms": 0.05}], "energy_above_that_mixture_meV_per_atom": 148}, "notes_on_the_results": {"notes": ["The crystal's relaxation began in space group Cmmm with 10 atoms in the primitive cell, and didn't keep that symmetry.", "Through its 6 O, Ni shares edges with 2 Ni and 4 Ir, and corners with 6 Ir. Through its 6 O, Ir1 shares edges with 4 Ni and 2 Ir, and corners with 6 Ir (Ir–O–Ir 118 to 119°). Through its 6 O, Ir2 shares edges with 2 Ir, and corners with 4 Ni and 6 Ir (Ir–O–Ir 118 to 127°). Through its 4 O, Ir3 shares corners with 2 Ni and 8 Ir (Ir–O–Ir 119 to 127°).", "Occupations of the d shells' natural orbitals, out of 1 for each spin, with U = 2.4 eV on Ni: Ni, majority 1.00 × 3, 0.99, 0.98 and minority 1.00 × 2, 0.99, 0.18, 0.11.", "The electrons with a U may settle in several states, and this is the lowest that a search found in this cell. The orbitals with a U have less symmetry than the starting structure, and the atoms were free to follow.", "The crystal comes out as a metal with its U, which suits insulators: a U favours moments, and an order of charges or orbitals that would open a gap can be missed."]}, "run_times": {"relaxation_and_ground_state": ["The learned potential PET-OMat, first guess at the structure, which DFT may not use (10 atoms): 9 s on 4 vCPUs (AMD EPYC).", "Our DFT code, r²SCAN+U single point, 39 runs: from 6 s (10 atoms, 150 k-points, spin-polarised, light settings) to 2.7 min (20 atoms, 384 k-points, spin-polarised) on 4 vCPUs, summing to 13 min.", "Our DFT code, r²SCAN+U single point, 10 runs (spin-polarised): from 5 s (20 atoms, 75 k-points, light settings) to 88 s (40 atoms, 240 k-points) on 16 vCPUs, summing to 4.0 min.", "Our DFT code, r²SCAN+U single point, 3 runs (spin-polarised): from 4 s (10 atoms, 784 k-points) to 5 s (20 atoms, 480 k-points) on one H100 GPU, summing to 14 s.", "Our DFT code, r²SCAN+U search for the lowest filling of the orbitals, 3 runs (spin-polarised, light settings): from 14 s (20 atoms, 15 k-points) to 83 s (10 atoms, 30 k-points) on 4 vCPUs, summing to 1.9 min.", "Our DFT code, r²SCAN+U relaxation (10 atoms, 336 k-points, spin-polarised, 5 steps): 43 s on 4 vCPUs (Intel Xeon Platinum 8488C).", "Our DFT code, r²SCAN+U relaxation, 6 runs (spin-polarised): from 4 s (10 atoms, 336 k-points, 4 steps) to 10 s (20 atoms, 480 k-points, 9 steps) on one H100 GPU, summing to 39 s.", "Our DFT code, r²SCAN+U relaxation, 5 runs (spin-polarised): from 27 s (10 atoms, 960 k-points, 5 steps) to 1.9 min (20 atoms, 480 k-points, 5 steps) on 16 vCPUs, summing to 4.3 min.", "Our DFT code, r²SCAN+U single point with band energies (10 atoms, 784 k-points, bands at 570 k-points, spin-polarised): 26 s on 16 vCPUs (Intel Xeon).", "Our DFT code, r²SCAN+U single point with density of states (10 atoms, 180 k-points, 1,440-point k-mesh for the density of states, spin-polarised): 22 s on 4 vCPUs (AMD EPYC 9R45).", "Our DFT code, r²SCAN+U+SOC single point with density of states (10 atoms, 180 k-points, 1,440-point k-mesh for the density of states): 82 s on 16 vCPUs (AMD EPYC).", "Together these used 3.8 vCPU-hours and 53 s of an H100."]}}